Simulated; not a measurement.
{"formula": "BaPt(AsO4)2", "space_group": "P-3", "property": "orbital make-up of the electronic states", "method": {"name": "r²SCAN, with Löwdin's projections of the states", "program": "our DFT code", "known_error": "In our tests on 61 crystals, our DFT code and VASP agreed within 0.05 eV on a centre and 1 point on a share nine times in ten, but another choice of orbitals often changes a share by 10 to 60% of itself, and typically moves a centre by 0.1 eV, or by 0.3 for an early metal's d and 0.7 for a metal's p."}, "notes": ["Our DFT code projects the states on free atoms' orbitals, made orthogonal by Löwdin's method, and our own script averages over energy, so counts and shares are approximate.", "A shell's centre is the mean energy of the middle 80% of its filled states, over all its element's atoms, and its marks are the means around their 10% and 90% points. Its count includes its share of the bonds, so a formally empty shell has one too.", "What a shell has below the lowest energy that is counted, as in the 2s bands of N, O and F, is left out, so its count can be short.", "Energies are from the valence-band top, and states are counted down to −12 eV, or −17 for Ba 5p and As 4s. A shell may have gaps between its marks, so its centre is a mean and needn't be a level. Weight in a distant band can pull a mark far out, and the centre too.", "The shares of the highest filled and the lowest empty state are means over any states that are degenerate with them. Those within 0.3 eV can differ, since a flatter band nearby can outweigh that state.", "The rest of the states lies in shells that aren't named, such as most elements' outer s, or in no orbital, as between the atoms. Most metals' empty p shells aren't projected on, so their neighbours' counts and shares take in part of that weight.", "The empty d shell of Ba is projected on for the shares, and not for the counts.", "The d shell of Ba is wide enough to take in part of the neighbours' states, so its weight in the filled states can be too high.", "These states are calculated without spin–orbit coupling, which would split Ba 5p and Pt 5d.", "The remaining notes are on the crystal's structure and ground state.", "In our tests on compounds of Rh, Ir, Pd, Pt or Au with oxygen or a halogen, the gap in r²SCAN was typically 30 to 50% narrower than HSE06's, which may itself be too wide."], "structure": {"cell": {"a": 4.941, "c": 7.956}, "sites": [["Ba", "1a", 0, 0, 0], ["Pt", "1b", 0, 0, 0.5], ["As", "2d", "1/3", "2/3", 0.2858], ["O", "2d", "1/3", "2/3", 0.0766], ["O", "6g", 0.0133, 0.3212, 0.3432]], "relaxed_in": "r²SCAN", "starting_structure": "a calculated one from the Alexandria database"}, "values": {"filled_shells": {"Ba 5p": {"electrons_per_atom": 6.0, "centre_eV": -10.74, "lower_mark_eV": -10.9, "upper_mark_eV": -10.3}, "Pt 5d": {"electrons_per_atom": 7.6, "centre_eV": -3.38, "lower_mark_eV": -7.2, "upper_mark_eV": -0.2}, "As 4s": {"electrons_per_atom": 0.6, "centre_eV": -9.01, "lower_mark_eV": -9.7, "upper_mark_eV": -4.6}, "As 4p": {"electrons_per_atom": 1.2, "centre_eV": -5.11, "lower_mark_eV": -7.3, "upper_mark_eV": -2.2}, "O 2p": {"electrons_per_atom": 5.0, "centre_eV": -3.01, "lower_mark_eV": -7.0, "upper_mark_eV": -0.8}}, "shares_within_0.3_eV_of_the_valence_band_top_percent": {"O 2p": 57, "Pt 5d": 39, "Ba 5d": 1, "As 4p": 1, "the rest": 2}, "shares_within_0.3_eV_of_the_conduction_band_bottom_percent": {"Pt 5d": 45, "O 2p": 38, "As 4p": 3, "As 4s": 3, "Ba 5d": 1, "the rest": 11}, "shares_of_the_highest_filled_state_percent": {"O 2p": 59, "Pt 5d": 38, "the rest": 2}, "shares_of_the_lowest_empty_state_percent": {"Pt 5d": 44, "O 2p": 36, "As 4s": 4, "As 4p": 3, "Ba 5d": 1, "the rest": 12}}, "ground_state": {"method": "r²SCAN", "program": "our DFT code", "energy_above_hull_meV_per_atom": 26, "magnetic_order": "none"}, "notes_on_the_results": {"notes": ["The highest energy at which Ba 5p holds most of the states is −10.59 eV, and the next band begins 0.80 eV above that."]}, "run_times": {"this_property": ["Our DFT code, r²SCAN single point with density of states, 2 runs (12 atoms, 144 k-points, 1,183-point k-mesh for the density of states): 14 s each on 16 vCPUs (AMD EPYC).", "Of these, the runs added for the analysis of the shells (methods run: r²SCAN) used 3.7 vCPU-minutes.", "Of these, the runs added for the analysis of the band edges (methods run: r²SCAN) used 3.7 vCPU-minutes.", "A calculation may also rest on runs that weren't added for it."]}}